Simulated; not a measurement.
{"formula": "Ce3Pt3Bi4", "space_group": "I-43d", "property": "magnetic ground state among collinear orders", "method": {"name": "r²SCAN+rVV10", "program": "dft", "known_error": "On compounds of Ce, Yb and the actinides in our tests, it told rightly whether a magnet has a net moment or is an antiferromagnet in 29 of 41, and gave moments to 30 of 43 that have no magnetic order. Its competing phases and elements may have used any of our builds. Put on one zero, their energies agreed within 0.13 meV per atom in nine of ten, but about one magnetic run in fifty ended in another state."}, "notes": ["The moments are spins alone, and a site's is that within a sphere whose radius is about 0.4 of its atom's shortest bond.", "The values with spin–orbit coupling rest on a further run, with no atom moved and the spins started along c. All the others leave it out. A small change in Ce's spin doesn't show that the coupling matters little.", "r²SCAN leaves the 4f electron of trivalent Ce at the Fermi level, which can make an insulator a metal. A partly filled 4f shell has several states in r²SCAN, and a calculation can end in one that is up to 0.1 eV per atom above the lowest.", "The moment on Ce is the spin alone, without the orbital moment, which opposes the spin and is usually larger."], "caution": "Some of these results are doubtful; see the notes after them.", "values": {"magnetic_order": "antiferromagnetic", "kind_of_order_is_decided_in_this_method": false, "net_moment_μB_per_formula_unit": 0.0, "site_moments_μB": {"Ce": [0.81, -0.81, 0.78, -0.78]}, "with_spin_orbit": {"sizes_of_spin_moments_μB": {"Ce": 0.78}}, "without_it_on_the_same_k_points": {"sizes_of_spin_moments_μB": {"Ce": 0.79}}, "list_of_orders": [{"order": "the ground state's order (spins opposed in 2/3 of the Ce–Ce pairs at 4.66 Å and 1/3 at 5.57 Å)", "energy_meV_per_magnetic_atom": -24}, {"order": "spins opposed in 2/3 of the Ce–Ce pairs at 4.66 Å and half at 5.57 Å", "energy_meV_per_magnetic_atom": -23}, {"order": "spins opposed in half of the Ce–Ce pairs at 4.66 Å and 2/3 at 5.57 Å", "energy_meV_per_magnetic_atom": -23}, {"order": "spins opposed in half of the Ce–Ce pairs at 4.66 Å and half at 5.57 Å", "energy_meV_per_magnetic_atom": -21}, {"order": "no moments", "energy_meV_per_magnetic_atom": 0}]}, "structure": {"cell": {"a": 10.028}, "sites": [["Ce", "12a", 0.375, 0, 0.25], ["Pt", "12b", 0.875, 0, 0.25], ["Bi", "16c", 0.0865, 0.0865, 0.0865]], "relaxed_in": "r²SCAN+rVV10", "starting_structure": "a calculated one from the Materials Project"}, "ground_state": {"method": "r²SCAN+rVV10", "program": "dft", "energy_above_hull_meV_per_atom": 9}, "notes_on_the_results": {"notes": ["By their coarse meshes of k-points, the list's energies can be several meV off.", "The magnetic order is undecided, since the lowest states are too close to rank with confidence. One of them has a net moment of 0.7 μB per formula unit, and the values are for another. Spins are opposed in 2/3 of the Ce–Ce pairs at 4.69 Å and in 1/3 at 5.61 Å. The spins form (100) layers 1.3 Å apart, two up and two down. Only some starts reach its moments, and DFT often gives such a metal moments that the real one lacks, so this one's may not be real.", "This is the lowest state found from ten collinear starts. The list's distances and energies, per Ce, are from rougher runs with fewer k-points, on the structure relaxed from parallel spins. With the two compared states relaxed and with the full k-points, this state lies 30 meV per Ce below the state without moments. The list leaves out further states, from −19.3 up.", "In its magnetic order, a distortion shifts atoms by up to 0.01 Å, which is averaged out in the structure that is given."]}}